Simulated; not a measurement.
{"formula": "Na2YVF8", "space_group": "Cmmm", "property": "refractive index and optical absorption", "method": {"name": "r²SCAN+U by independent particles, moved to HSE06's gap, without excitons, local fields, phonons or spin–orbit coupling", "program": "dft", "known_error": "We have no test on magnets, and in our tests on 54 other crystals with direct gaps over 1.2 eV, it missed the refractive index measured below the gap by 3% on average."}, "notes": ["The onsets share the error of HSE06's gap. In our tests on 44 magnetic insulators of 3d metals, HSE06 missed the measured gap, mostly an edge of absorption, by 0.7 eV on average, and was usually too wide.", "Coordinates of k are in the reciprocal axes of the conventional cell.", "The remaining notes are on the crystal's structure and ground state.", "In our tests on five chlorides and bromides, the gap in r²SCAN with a U was up to 1.5 eV too narrow. We have tested no fluoride, whose gap may be several eV too narrow.", "r²SCAN+U can choose the wrong magnetic order, or give one to a crystal that really has none."], "caution": "Some of these results are doubtful; see the notes after them.", "values": {"refractive_index_at_long_wavelengths": 1.43, "electronic_permittivity": 2.04, "refractive_index_at_589_nm": 1.44, "refractive_index_at_589_nm_by_polarisation": {"along a": 1.47, "along b": 1.4, "along c": 1.44}, "birefringence_at_long_wavelengths": 0.068, "birefringence_at_589_nm": 0.072, "abbe_number": 80, "onset_of_direct_absorption_at_1_per_μm_eV": 7.16, "onset_above_band_gap_eV": 3.49, "onset_of_direct_absorption_at_10_per_μm_eV": 7.22, "direct_absorption_at_589_nm_per_μm": 0, "efficiency_of_an_ideal_solar_cell_0.5_μm_thick_by_direct_absorption_percent": 0.0}, "structure": {"cell": {"a": 7.041, "b": 7.147, "c": 6.682}, "sites": [["Na", "4k", 0, 0, 0.2625], ["Y", "2b", 0.5, 0, 0], ["V", "2c", 0.5, 0, 0.5], ["F", "4g", 0.1994, 0, 0], ["F", "4h", 0.232, 0, 0.5], ["F", "8n", 0, 0.3194, 0.2721]], "relaxed_in": "r²SCAN+U (U = 1 eV on V)", "starting_structure": "a calculated one from the Alexandria database"}, "ground_state": {"method": "r²SCAN+U", "program": "dft", "energy_above_hull_meV_per_atom": 73, "magnetic_order": "ferromagnetic", "kind_of_order_is_decided_in_this_method": false}, "notes_on_the_results": {"notes": ["Every transition is moved up by 1.87 eV, which makes the least direct gap 3.71 eV, as in HSE06. The band gap in HSE06 is 3.67 eV, and without phonons nothing is absorbed between the two.", "The transition across r²SCAN+U's least direct gap, at the zone-boundary point k = (0, 0, 0.5), is forbidden or nearly so: its Kane energy 2|p|²/m is under 0.01 eV. No transition at that point up to 3.0 eV higher has a mean Kane energy of 1 eV.", "Direct absorption that is under 1 per μm, but can still matter in a thick piece, begins at the least direct gap of 3.71 eV.", "Some polarisation reaches 1 per μm at 7.15 eV, and at 7.24 eV all of them do, a spread of 0.09 eV. By axis, it is first reached at 7.15 eV along a, 7.24 eV along b and 7.16 eV along c.", "Up to 11 eV, the mean ε₂, smoothed by 0.1 eV, has peaks of 0.86 at 7.3 eV, 0.67 at 8.6 eV and 1.6 at 10.3 eV.", "The shift exceeds the gap that it corrects, so the strength of the absorption near the edge is uncertain. Where that absorption is strong, the index is uncertain too, even at long wavelengths. In a magnet one shift for all transitions is crude, and those within an ion's own shell, which colour many such crystals, are missing.", "The remaining notes are on the crystal's structure and ground state.", "The magnetic order is undecided, since the lowest states are too close to rank with confidence."]}, "run_times": {"this_property": ["HSE06 single point with band energies (12 atoms, 45 k-points, bands at 5 k-points, spin-polarised): 16 s on 16 vCPUs (Intel Xeon).", "r²SCAN+U single point with independent-particle optics (12 atoms, 256 k-points, 97 bands, k·p interpolation between the k-points, spin-polarised): 35 s on 16 vCPUs (Intel Xeon).", "r²SCAN+U single point with independent-particle optics (12 atoms, 256 k-points, 1 k-point for the optics, 28 empty bands, spin-polarised): 10 s on 16 vCPUs (AMD EPYC).", "Together these used 16 vCPU-minutes."]}}